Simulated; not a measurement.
{"formula": "Ti3Au2Ga", "space_group": "P4/mmm", "property": "Bader charges", "method": {"name": "r²SCAN, with Bader's analysis of the density", "program": "our DFT code", "known_error": "In our tests on over 100 crystals, our DFT code's and VASP's mean charges of an element differed by 0.01 e in the median, and by about 0.3 e at most, in perchlorates, where our DFT code's match a calculation with all the electrons."}, "notes": ["Sites are numbered by element in the order of the structure's list, and are given only where an element's atoms differ by 0.05 e or more.", "A Bader charge is not an oxidation state: in a salt it's usually smaller, and in an alloy it also counts how the atoms share the space.", "Our own script averages the atoms' charges, and gives any maximum of the density on a bond between two like atoms of a non-metal or metalloid to those atoms.", "The values leave out spin–orbit coupling.", "The remaining notes are on the crystal's structure and ground state.", "r²SCAN can give a metal moments that are too large, or that the real one lacks, and can choose the wrong order."], "caution": "Some of these results are doubtful; see the notes after them.", "structure": {"cell": {"a": 2.898, "c": 11.777}, "sites": [["Ti", "1a", 0, 0, 0], ["Ti", "2g", 0, 0, 0.3393], ["Au", "2h", 0.5, 0.5, 0.1691], ["Ga", "1d", 0.5, 0.5, 0.5]], "relaxed_in": "r²SCAN", "starting_structure": "a calculated one from the Alexandria database"}, "values": {"mean_charges_e": null}, "ground_state": {"method": "r²SCAN", "program": "our DFT code", "energy_above_hull_meV_per_atom": 31, "magnetic_order": "ferrimagnetic", "kind_of_order_is_decided_in_this_method": false}, "notes_on_the_results": {"notes": ["A run for this analysis departs from the ground state's: a moment differs by 0.75 μB. So one of the two isn't converged, or they are in different states. For that reason its figures, which follow, don't count as the crystal's values.", "Bader charges, in e, as each element's mean: Ti +1.20, Au −1.27 and Ga −1.05.", "Where an element's atoms differ, their charges by site are: Ti1 +1.31 and Ti2 +1.14.", "The atoms' regions have mean volumes, in Å³, of: Ti 11.4, Au 22.4 and Ga 19.9.", "The remaining notes are on the crystal's structure and ground state.", "The magnetic order is undecided, since the lowest states are too close to rank with confidence."]}, "run_times": {"this_property": ["Our DFT code, r²SCAN single point with Bader charges (6 atoms, 1,152 k-points, spin-polarised): 94 s on 4 vCPUs (AMD EPYC)."]}}